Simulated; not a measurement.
{"formula": "TaVWMo3", "space_group": "P2_1/m", "property": "optical response and colour of a metal", "method": {"name": "r²SCAN", "program": "dft", "known_error": "In our tests on 21 metals, its reflectance near 633 nm missed the measured one by 4 percentage points in the median, but by 19 to 28 in copper, TiN and AuAl₂, and in an earlier test by 38 in VN."}, "notes": ["The spectrum is that of independent particles, without local fields or spin–orbit coupling. The free electrons' damping isn't calculated, but taken as 0.1 eV. The transitions between bands are smeared by 0.1 eV, and their lifetimes, which would smooth peaks and dips, are left out.", "A reflectance is a flat surface's at normal incidence, and the colour is that of its mirror reflection in daylight. They and ε are means over polarisations. The film is free-standing and has that mean ε, and the sunlight is AM1.5G. The sphere is far smaller than the wavelength, and a value for a range is a mean over photon energy.", "The lowest plasmon is taken as the first energy at which ε₁ rises through zero with an ε₂ under 2, or under 5 if that zero is sharp. The strongest peak of energy loss can lie far higher. Over 8 eV ε₁ often grazes zero, so the plasmon can be many eV wide, and another zero could have counted. Its energy hasn't been tested against measurement."], "values": {"unscreened_plasma_energy_of_free_electrons_eV": 6.54, "least_unscreened_plasma_energy_over_polarisations_eV": 6.24, "polarisation_of_plasmon_and_onset": "in the direction in which the crystal conducts best", "lowest_plasmon_eV": 15.47, "interband_onset_eV": null, "reflectance_percent": {"450 nm": 58, "550 nm": 58, "633 nm": 59, "650 nm": 60}, "permittivity_at_633_nm": {"ε1": -1.6, "ε2": 27}, "interband_ε2": {"0.5 eV": 60, "0.75 eV": 41, "1 eV": 37, "1.25 eV": 36, "1.5 eV": 32, "2 eV": 26, "3 eV": 20, "5 eV": 19}, "plasmonic_quality_−ε1/ε2_at_633_nm": 0.06, "colour_CIELAB": {"L*": 81, "a*": 1, "b*": 0, "C*": 1}, "sunlight_absorbed_by_an_opaque_piece_percent": 34, "daylight_through_a_10_nm_film_percent": 16, "width_of_hyperbolic_range_eV": 0.0, "absorption_of_a_small_sphere_in_water_um2_per_um3": {"400 to 700 nm": 11, "700 to 1350 nm": 3.9}, "mean_interband_ε2_from_800_to_2500_nm": 39}, "structure": {"cell": {"a": 7.023, "b": 3.149, "c": 8.947, "beta": 108.57}, "sites": [["Ta", "2e", 0.0008, 0.25, 0.1284], ["V", "2e", 0.6619, 0.25, 0.7888], ["W", "2e", 0, 0.25, 0.6217], ["Mo", "2e", 0.3364, 0.25, 0.4581], ["Mo", "2e", 0.3396, 0.25, 0.9602], ["Mo", "2e", 0.6619, 0.25, 0.2917]], "relaxed_in": "r²SCAN", "starting_structure": "a calculated one from the Alexandria database"}, "ground_state": {"method": "r²SCAN", "program": "dft", "energy_above_hull_meV_per_atom": 62, "magnetic_order": "none"}, "notes_on_the_results": {"notes": ["The free electrons' plasma energy is 6.54 eV (7.1 along b, 6.3 perpendicular to the bc plane and 6.2 along c). The plasmon is given for light polarised in the direction in which the crystal conducts best. That polarisation's ε₁ first rises through zero at 2.25 eV, but with an ε₂ of 27 that is too damped to count as a plasmon. The lowest zero that is sharp, or has little loss, is the plasmon at 15.47 eV.", "For light polarised in the direction in which the crystal conducts best, the ε₂ of the transitions between bands is already over 1 at 0.3 eV, the lowest energy that is looked at, so no onset is given. A clear window, in which it stays under 1 just above the plasmon, is looked for only where the plasmon lies under 5 eV.", "The absorption of a small sphere of it in water has no strong, clear peak between 0.5 and 5 eV, but rises to 27 μm² per μm³ by 5 eV. The sphere's plasmon needs ε₁ near −3.5 and a small ε₂.", "From 3.08 eV to 4.17 eV, ε₁ is negative for one polarisation and positive for another, and that is the widest of several such stretches. But to count as hyperbolic it has to be larger in size than ε₂ in both, and no such range is 0.05 eV wide. Within that stretch it comes nearest at 3.72 eV, where ε is −2.3 + 19i along c and 3.4 + 22i perpendicular to the bc plane."]}, "run_times": {"this_property": ["r²SCAN single point with independent-particle optics (12 atoms, 320 k-points, 160-point k-mesh for the optics, 201 bands, k·p interpolation between the k-points): 62 s on 16 vCPUs (AMD EPYC)."]}}